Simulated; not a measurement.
{"series": "the step Si–Si + H₂O → Si–OH + H–Si, at the O vacancy of amorphous SiO₂ in a stack of SiO₂ on Si(001) (model 3), by its depth at interface 1, Si(001) under SiO₂", "what_changes": "its depth, and with it the local bonds and strain, which differ from site to site", "about": "These values are gathered from the members' own records, and the series may have further members that aren't given here. A pair of members is compared in the methods that have both. The methods disagree on it if two put it in opposite orders, each by more than any stated margin, and it's otherwise too close to tell if one is within that margin. Signs are counted likewise. A percentage is null where the mean size is within the margin. Agreement between methods doesn't show that they're right.", "quantities": [{"quantity": "the barrier from the start, in eV", "methods_and_checks": ["Plane-wave PAW DFT, with waves that fade out about a cutoff of 510 eV and end at 561, the one k-point (¼, ¼, ¼) and 0.01 eV of Gaussian smearing. A learned potential proposed each route, and r²SCAN and HSE06 each relaxed its ends and its elastic band, unless a member's note says otherwise. The other hybrids are single points on HSE06's path, and the other functionals on r²SCAN's. Each member has its own lowest route, so the partner atoms can differ, as well as what the series changes. A route has a start and an end. Each is this route's own local minimum, with the reactants or the products side by side, and their lowest form can lie well under it. A site alone was relaxed once from the clean stack's structure, with no search for lower forms. Against 10 measured activation energies of H₂'s reaction with dangling bonds and of the H's loss, with zero-point terms, HSE06 was 0.35 eV off on average (16% of their size). That missed our marks, but beat predicting no change between like cases. The others' mean misses were: HISS 0.36 eV (17%), r²SCAN 0.39 eV (18%). At the Si and Ge of a channel, its barriers counted from H₂ in the gas were on average 0.33 eV too low (21%), and its energies to free an H atom 0.48 eV too high (18%). Some of the measured barriers count from H₂ dissolved in the oxide, which could move that first error by 0.1 eV (6%) either way. Those are all in Si, SiGe, SiC or SiO₂, and no other material's, passivant's or step's energy was checked. On SiO₂ on Si(001) (model 3): The disorder of so small a cell leaves a built-in field of about 0.5 V/nm in the film, in HSE06, which shifts its levels with depth."], "members": [{"member": "at a depth of -0.9 Å (O208, which was bonded to two O and two Si)", "note": "In HSE06 and r²SCAN the step between the relaxed ends differs from its name, as Si98–O209 is bonded at both ends. In r²SCAN another route's start, with the reactants placed otherwise, lies 0.17 eV under this one's, so the barrier from there is that much higher.", "HSE06": 0.32, "HISS": 0.3, "r²SCAN": 0.34, "r²SCAN+rVV10": 0.34, "RPBE": 0.47}, {"member": "at a depth of 0.1 Å (O203, which was bonded to four O)", "HSE06": 1.73, "HISS": 1.89, "r²SCAN": 1.75, "r²SCAN+rVV10": 1.74, "RPBE": 1.7}, {"member": "at a depth of 2.0 Å (O200, which was bonded to four O)", "HSE06": 1.01, "HISS": 1.05, "r²SCAN": 1.02, "r²SCAN+rVV10": 1.04, "RPBE": 1.05}, {"member": "at a depth of 5.7 Å (O153, which was bonded to four O)", "HSE06": 1.24, "HISS": 1.13, "r²SCAN": 1.33, "r²SCAN+rVV10": 1.35, "RPBE": 1.91}], "agreement": {"margin": 0.05, "all methods": {"on_each_member's_sign": {"agree": 4, "disagree": 0}, "on_each_pair's_order": {"agree": 5, "disagree": 1}}, "HISS against HSE06": {"on_each_member's_sign": {"agree": 4, "disagree": 0}, "on_each_pair's_order": {"agree": 6, "disagree": 0}, "mean_difference": 0.0175, "mean_absolute_difference_as_percent_of_the_mean_size": 7.7, "mean_absolute_difference_in_changes_between_members_as_percent_of_their_mean_size": 19.5}, "r²SCAN against HSE06": {"on_each_member's_sign": {"agree": 4, "disagree": 0}, "on_each_pair's_order": {"agree": 6, "disagree": 0}, "mean_difference": 0.035, "mean_absolute_difference_as_percent_of_the_mean_size": 3.3, "mean_absolute_difference_in_changes_between_members_as_percent_of_their_mean_size": 5.4}, "r²SCAN+rVV10 against HSE06": {"on_each_member's_sign": {"agree": 4, "disagree": 0}, "on_each_pair's_order": {"agree": 6, "disagree": 0}, "mean_difference": 0.0425, "mean_absolute_difference_as_percent_of_the_mean_size": 4.0, "mean_absolute_difference_in_changes_between_members_as_percent_of_their_mean_size": 7.0}, "RPBE against HSE06": {"on_each_member's_sign": {"agree": 4, "disagree": 0}, "on_each_pair's_order": {"agree": 5, "disagree": 1}, "mean_difference": 0.207, "mean_absolute_difference_as_percent_of_the_mean_size": 20.7, "mean_absolute_difference_in_changes_between_members_as_percent_of_their_mean_size": 49.6}}}, {"quantity": "the reverse barrier, in eV", "methods_and_checks": ["Plane-wave PAW DFT, with waves that fade out about a cutoff of 510 eV and end at 561, the one k-point (¼, ¼, ¼) and 0.01 eV of Gaussian smearing. A learned potential proposed each route, and r²SCAN and HSE06 each relaxed its ends and its elastic band, unless a member's note says otherwise. The other hybrids are single points on HSE06's path, and the other functionals on r²SCAN's. Each member has its own lowest route, so the partner atoms can differ, as well as what the series changes. A route has a start and an end. Each is this route's own local minimum, with the reactants or the products side by side, and their lowest form can lie well under it. A site alone was relaxed once from the clean stack's structure, with no search for lower forms. Against 10 measured activation energies of H₂'s reaction with dangling bonds and of the H's loss, with zero-point terms, HSE06 was 0.35 eV off on average (16% of their size). That missed our marks, but beat predicting no change between like cases. The others' mean misses were: HISS 0.36 eV (17%), r²SCAN 0.39 eV (18%). At the Si and Ge of a channel, its barriers counted from H₂ in the gas were on average 0.33 eV too low (21%), and its energies to free an H atom 0.48 eV too high (18%). Some of the measured barriers count from H₂ dissolved in the oxide, which could move that first error by 0.1 eV (6%) either way. Those are all in Si, SiGe, SiC or SiO₂, and no other material's, passivant's or step's energy was checked. On SiO₂ on Si(001) (model 3): The disorder of so small a cell leaves a built-in field of about 0.5 V/nm in the film, in HSE06, which shifts its levels with depth."], "members": [{"member": "at a depth of -0.9 Å (O208, which was bonded to two O and two Si)", "note": "In HSE06 and r²SCAN the step between the relaxed ends differs from its name, as Si98–O209 is bonded at both ends. In r²SCAN another route's start, with the reactants placed otherwise, lies 0.17 eV under this one's, so the barrier from there is that much higher.", "HSE06": 1.4, "HISS": 1.61, "r²SCAN": 1.46, "r²SCAN+rVV10": 1.42, "RPBE": 1.25}, {"member": "at a depth of 0.1 Å (O203, which was bonded to four O)", "HSE06": 2.42, "HISS": 2.7, "r²SCAN": 2.42, "r²SCAN+rVV10": 2.39, "RPBE": 2.17}, {"member": "at a depth of 2.0 Å (O200, which was bonded to four O)", "HSE06": 2.18, "HISS": 2.47, "r²SCAN": 2.2, "r²SCAN+rVV10": 2.16, "RPBE": 1.87}, {"member": "at a depth of 5.7 Å (O153, which was bonded to four O)", "HSE06": 3.11, "HISS": 3.39, "r²SCAN": 3.15, "r²SCAN+rVV10": 3.1, "RPBE": 2.89}], "agreement": {"margin": 0.05, "all methods": {"on_each_member's_sign": {"agree": 4, "disagree": 0}, "on_each_pair's_order": {"agree": 6, "disagree": 0}}, "HISS against HSE06": {"on_each_member's_sign": {"agree": 4, "disagree": 0}, "on_each_pair's_order": {"agree": 6, "disagree": 0}, "mean_difference": 0.265, "mean_absolute_difference_as_percent_of_the_mean_size": 11.6, "mean_absolute_difference_in_changes_between_members_as_percent_of_their_mean_size": 4.5}, "r²SCAN against HSE06": {"on_each_member's_sign": {"agree": 4, "disagree": 0}, "on_each_pair's_order": {"agree": 6, "disagree": 0}, "mean_difference": 0.03, "mean_absolute_difference_as_percent_of_the_mean_size": 1.3, "mean_absolute_difference_in_changes_between_members_as_percent_of_their_mean_size": 3.7}, "r²SCAN+rVV10 against HSE06": {"on_each_member's_sign": {"agree": 4, "disagree": 0}, "on_each_pair's_order": {"agree": 6, "disagree": 0}, "mean_difference": -0.01, "mean_absolute_difference_as_percent_of_the_mean_size": 0.9, "mean_absolute_difference_in_changes_between_members_as_percent_of_their_mean_size": 3.0}, "RPBE against HSE06": {"on_each_member's_sign": {"agree": 4, "disagree": 0}, "on_each_pair's_order": {"agree": 6, "disagree": 0}, "mean_difference": -0.232, "mean_absolute_difference_as_percent_of_the_mean_size": 10.2, "mean_absolute_difference_in_changes_between_members_as_percent_of_their_mean_size": 9.5}}}, {"quantity": "the reaction energy, in eV", "methods_and_checks": ["Plane-wave PAW DFT, with waves that fade out about a cutoff of 510 eV and end at 561, the one k-point (¼, ¼, ¼) and 0.01 eV of Gaussian smearing. A learned potential proposed each route, and r²SCAN and HSE06 each relaxed its ends and its elastic band, unless a member's note says otherwise. The other hybrids are single points on HSE06's path, and the other functionals on r²SCAN's. Each member has its own lowest route, so the partner atoms can differ, as well as what the series changes. A route has a start and an end. Each is this route's own local minimum, with the reactants or the products side by side, and their lowest form can lie well under it. A site alone was relaxed once from the clean stack's structure, with no search for lower forms. Against 10 measured activation energies of H₂'s reaction with dangling bonds and of the H's loss, with zero-point terms, HSE06 was 0.35 eV off on average (16% of their size). That missed our marks, but beat predicting no change between like cases. The others' mean misses were: HISS 0.36 eV (17%), r²SCAN 0.39 eV (18%). At the Si and Ge of a channel, its barriers counted from H₂ in the gas were on average 0.33 eV too low (21%), and its energies to free an H atom 0.48 eV too high (18%). Some of the measured barriers count from H₂ dissolved in the oxide, which could move that first error by 0.1 eV (6%) either way. Those are all in Si, SiGe, SiC or SiO₂, and no other material's, passivant's or step's energy was checked. On SiO₂ on Si(001) (model 3): The disorder of so small a cell leaves a built-in field of about 0.5 V/nm in the film, in HSE06, which shifts its levels with depth."], "members": [{"member": "at a depth of -0.9 Å (O208, which was bonded to two O and two Si)", "note": "In HSE06 and r²SCAN the step between the relaxed ends differs from its name, as Si98–O209 is bonded at both ends. In r²SCAN another route's start, with the reactants placed otherwise, lies 0.17 eV under this one's, so the barrier from there is that much higher.", "HSE06": -1.09, "HISS": -1.31, "r²SCAN": -1.12, "r²SCAN+rVV10": -1.09, "RPBE": -0.78}, {"member": "at a depth of 0.1 Å (O203, which was bonded to four O)", "HSE06": -0.68, "HISS": -0.81, "r²SCAN": -0.67, "r²SCAN+rVV10": -0.64, "RPBE": -0.47}, {"member": "at a depth of 2.0 Å (O200, which was bonded to four O)", "HSE06": -1.17, "HISS": -1.42, "r²SCAN": -1.18, "r²SCAN+rVV10": -1.12, "RPBE": -0.82}, {"member": "at a depth of 5.7 Å (O153, which was bonded to four O)", "HSE06": -1.87, "HISS": -2.26, "r²SCAN": -1.82, "r²SCAN+rVV10": -1.75, "RPBE": -0.97}], "agreement": {"margin": 0.05, "all methods": {"on_each_member's_sign": {"agree": 4, "disagree": 0}, "on_each_pair's_order": {"agree": 5, "disagree": 0, "too_close_to_tell": 1}}, "HISS against HSE06": {"on_each_member's_sign": {"agree": 4, "disagree": 0}, "on_each_pair's_order": {"agree": 6, "disagree": 0}, "mean_difference": -0.247, "mean_absolute_difference_as_percent_of_the_mean_size": 20.6, "mean_absolute_difference_in_changes_between_members_as_percent_of_their_mean_size": 22.2}, "r²SCAN against HSE06": {"on_each_member's_sign": {"agree": 4, "disagree": 0}, "on_each_pair's_order": {"agree": 6, "disagree": 0}, "mean_difference": 0.005, "mean_absolute_difference_as_percent_of_the_mean_size": 2.1, "mean_absolute_difference_in_changes_between_members_as_percent_of_their_mean_size": 7.1}, "r²SCAN+rVV10 against HSE06": {"on_each_member's_sign": {"agree": 4, "disagree": 0}, "on_each_pair's_order": {"agree": 5, "disagree": 0, "too_close_to_tell": 1}, "mean_difference": 0.0525, "mean_absolute_difference_as_percent_of_the_mean_size": 4.4, "mean_absolute_difference_in_changes_between_members_as_percent_of_their_mean_size": 10.1}, "RPBE against HSE06": {"on_each_member's_sign": {"agree": 4, "disagree": 0}, "on_each_pair's_order": {"agree": 5, "disagree": 0, "too_close_to_tell": 1}, "mean_difference": 0.443, "mean_absolute_difference_as_percent_of_the_mean_size": 36.8, "mean_absolute_difference_in_changes_between_members_as_percent_of_their_mean_size": 57.8}}}, {"quantity": "the top's height over the separated reactants, with the site neutral, any molecule in the gas and any carrier at the band edge of Si, in eV", "methods_and_checks": ["Plane-wave PAW DFT, with waves that fade out about a cutoff of 510 eV and end at 561, the one k-point (¼, ¼, ¼) and 0.01 eV of Gaussian smearing. A learned potential proposed each route, and r²SCAN and HSE06 each relaxed its ends and its elastic band, unless a member's note says otherwise. The other hybrids are single points on HSE06's path, and the other functionals on r²SCAN's. Each member has its own lowest route, so the partner atoms can differ, as well as what the series changes. A route has a start and an end. Each is this route's own local minimum, with the reactants or the products side by side, and their lowest form can lie well under it. A site alone was relaxed once from the clean stack's structure, with no search for lower forms. Against 10 measured activation energies of H₂'s reaction with dangling bonds and of the H's loss, with zero-point terms, HSE06 was 0.35 eV off on average (16% of their size). That missed our marks, but beat predicting no change between like cases. The others' mean misses were: HISS 0.36 eV (17%), r²SCAN 0.39 eV (18%). At the Si and Ge of a channel, its barriers counted from H₂ in the gas were on average 0.33 eV too low (21%), and its energies to free an H atom 0.48 eV too high (18%). Some of the measured barriers count from H₂ dissolved in the oxide, which could move that first error by 0.1 eV (6%) either way. Those are all in Si, SiGe, SiC or SiO₂, and no other material's, passivant's or step's energy was checked. On SiO₂ on Si(001) (model 3): The disorder of so small a cell leaves a built-in field of about 0.5 V/nm in the film, in HSE06, which shifts its levels with depth."], "members": [{"member": "at a depth of -0.9 Å (O208, which was bonded to two O and two Si)", "note": "In HSE06 and r²SCAN the step between the relaxed ends differs from its name, as Si98–O209 is bonded at both ends. In r²SCAN another route's start, with the reactants placed otherwise, lies 0.17 eV under this one's, so the barrier from there is that much higher.", "HSE06": 0.44, "HISS": 0.4, "r²SCAN": 0.25, "r²SCAN+rVV10": 0.03, "RPBE": 1.07}, {"member": "at a depth of 0.1 Å (O203, which was bonded to four O)", "HSE06": 2.11, "HISS": 2.17, "r²SCAN": 1.87, "r²SCAN+rVV10": 1.66, "RPBE": 2.64}, {"member": "at a depth of 5.7 Å (O153, which was bonded to four O)", "HSE06": 1.06, "HISS": 0.89, "r²SCAN": 0.96, "r²SCAN+rVV10": 0.78, "RPBE": 2.03}], "agreement": {"margin": 0.05, "all methods": {"on_each_member's_sign": {"agree": 2, "disagree": 0, "too_close_to_tell": 1}, "on_each_pair's_order": {"agree": 3, "disagree": 0}}, "HISS against HSE06": {"on_each_member's_sign": {"agree": 3, "disagree": 0}, "on_each_pair's_order": {"agree": 3, "disagree": 0}, "mean_difference": -0.05, "mean_absolute_difference_as_percent_of_the_mean_size": 7.5, "mean_absolute_difference_in_changes_between_members_as_percent_of_their_mean_size": 13.8}, "r²SCAN against HSE06": {"on_each_member's_sign": {"agree": 3, "disagree": 0}, "on_each_pair's_order": {"agree": 3, "disagree": 0}, "mean_difference": -0.177, "mean_absolute_difference_as_percent_of_the_mean_size": 14.7, "mean_absolute_difference_in_changes_between_members_as_percent_of_their_mean_size": 8.4}, "r²SCAN+rVV10 against HSE06": {"on_each_member's_sign": {"agree": 2, "disagree": 0, "too_close_to_tell": 1}, "on_each_pair's_order": {"agree": 3, "disagree": 0}, "mean_difference": -0.38, "mean_absolute_difference_as_percent_of_the_mean_size": 31.6, "mean_absolute_difference_in_changes_between_members_as_percent_of_their_mean_size": 10.2}, "RPBE against HSE06": {"on_each_member's_sign": {"agree": 3, "disagree": 0}, "on_each_pair's_order": {"agree": 3, "disagree": 0}, "mean_difference": 0.71, "mean_absolute_difference_as_percent_of_the_mean_size": 59.0, "mean_absolute_difference_in_changes_between_members_as_percent_of_their_mean_size": 26.3}}}]}